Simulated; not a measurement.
{"formula": "Mg5Au2Ga", "space_group": "Pbam", "property": "electric field gradients and quadrupole couplings", "method": {"name": "r²SCAN", "program": "dft", "known_error": "These runs use's own PAW data, which differ from the ground state's."}, "notes": ["The gradients are for atoms at rest. Vzz is the tensor's principal value of largest size. A coupling is the size of eQVzz/h, for the isotope's tabulated quadrupole moment Q (Stone, IAEA, INDC(NDS)-0833, 2021). A site's number counts its element's sites in the structure's order.", "Spin–orbit coupling is left out, which can move the gradients at and beside Au. In our tests it moved some heavy elements' by next to nothing, and Bi's in Bi₂Se₃ by over half."], "caution": "Some of these results are doubtful; see the notes after them.", "structure": {"cell": {"a": 5.889, "b": 11.294, "c": 4.457}, "sites": [["Mg", "2a", 0, 0, 0], ["Mg", "4g", 0.1146, 0.2648, 0], ["Mg", "4h", 0.1716, 0.6099, 0.5], ["Au", "4h", 0.1411, 0.8601, 0.5], ["Ga", "2c", 0, 0.5, 0]], "relaxed_in": "r²SCAN", "starting_structure": "a calculated one from the Alexandria database"}, "values": {"sites": {"Mg1": {"Vzz_1e21_V_per_m2": 0.97, "asymmetry": 0.87, "isotope": "25Mg", "quadrupole_coupling_size_MHz": 4.69, "highest_NQR_line_MHz": 1.27}, "Mg2": {"Vzz_1e21_V_per_m2": 0.58, "asymmetry": 0.27, "isotope": "25Mg", "quadrupole_coupling_size_MHz": 2.81, "highest_NQR_line_MHz": 0.83}, "Mg3": {"Vzz_1e21_V_per_m2": 0.24, "asymmetry": 0.49, "isotope": "25Mg", "quadrupole_coupling_size_MHz": 1.16, "highest_NQR_line_MHz": 0.333}, "Au": {"Vzz_1e21_V_per_m2": -5.88, "asymmetry": 0.79, "Vzz_axis": "along c", "isotope": "197Au", "quadrupole_coupling_size_MHz": 77.8, "highest_NQR_line_MHz": 42.7}, "Ga": {"Vzz_1e21_V_per_m2": 7.56, "asymmetry": 0.29, "isotope": "69Ga", "quadrupole_coupling_size_MHz": 31.2, "highest_NQR_line_MHz": 15.8}}}, "ground_state": {"method": "r²SCAN", "program": "dft", "energy_above_hull_meV_per_atom": 39, "magnetic_order": "none"}, "notes_on_the_results": {"notes": ["By Löwdin's projections in the DFT code, Au's d orbitals hold 9.81 electrons, and dxy + dx²−y² − (dxz + dyz)/2 − dz² is +0.01, with z along the axis of Vzz. These counts move charge from anions to cations, so they compare only between sites with like neighbours, and to about 0.03 electron. A positive imbalance makes Vzz more positive, but uneven p orbitals, which aren't counted, often outweigh it.", "The gradient at Au is less sure than the known error says. Those of linear gold(I) were 11 to 38% too small, and those of square-planar gold(III) up to 1.9 mm/s off, most of all where the measured one is near zero.", "At Mg1, Mg2, Mg3 and Ga, a coarser mesh of k-points may change the gradient by up to a quarter, or by 0.04 × 10²¹ V/m² where it is small.", "Where the asymmetry is near 1, Vzz's sign and axis say little."]}, "run_times": {"this_property": ["r²SCAN single point with electric field gradients (16 atoms, 640 k-points): 70 s on 4 vCPUs (Intel Xeon).", "r²SCAN single point with electric field gradients on a coarser k-mesh as a check (16 atoms, 288 k-points): 57 s on 4 vCPUs (Intel Xeon).", "r²SCAN single point (16 atoms, 288 k-points): 16 s on 16 vCPUs (AMD EPYC).", "Together these used 13 vCPU-minutes."]}}